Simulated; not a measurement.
{"formula": "La2PdSb2", "space_group": "P6_3mc", "property": "surface energy and work function", "of": {"face": "(1 0 -1 0)", "termination": "Sb (out of La2Sb), with 2 La (out of La2Sb) at 1.33 Å and Pd2Sb2 at 2.67 Å beneath it as cut"}, "method": {"name": "r²SCAN+rVV10 on a slab", "program": "dft", "known_error": "In our r²SCAN tests, work functions were 0.2 eV too low on average and up to 0.7 (37 faces of 16 crystals), and five elements' mean surface energies within 21% of measurement; compounds' are untested."}, "notes": ["The surface stress is rough: in our test on one face of a metal, it went from 0.8 to 1.9 N/m with the mesh and the thickness.", "The cut isn't flat, but goes round some atoms.", "The cut breaks 11.0 La–Sb (3.26 to 3.38 Å), 5.5 La–Pd (3.31 to 3.40 Å) and 5.5 Pd–Sb (2.67 Å) bonds per nm², for the two new faces together.", "The slab is bare and stoichiometric. A learned potential (PET-OMat) chose its cut and starting positions, from which r²SCAN+rVV10 relaxed it, with its middle held. A reconstruction may have been missed, and no other thickness was tried.", "The values leave out spin–orbit coupling."], "caution": "Some of these results are doubtful; see the notes after them.", "structure": {"cell": {"a": 4.62, "c": 15.713}, "sites": [["La", "2b", "1/3", "2/3", 0], ["La", "2b", "1/3", "2/3", 0.2598], ["Pd", "2a", 0, 0, 0.1252], ["Sb", "2a", 0, 0, 0.3805], ["Sb", "2b", "1/3", "2/3", 0.632]], "relaxed_in": "r²SCAN+rVV10", "starting_structure": "a calculated one, made by putting other elements into a structure from the Materials Project or the Crystallography Open Database and relaxing it with the learned potential PET-OMat", "slab": {"atoms": 30, "thickness_A": 12.0, "surface_cell": {"a": 4.62, "b": 15.71, "gamma": 90.0}}}, "values": {"surface_energy_J_per_m2": 1.11, "work_function_eV": 3.93, "tensile_surface_stress_averaged_over_directions_N_per_m": 0.6, "outer_atoms_move_out_from_slab_middle_A": {"Sb": -0.08}}, "ground_state": {"method": "r²SCAN+rVV10", "program": "dft", "energy_above_hull_meV_per_atom": 1, "magnetic_order": "none"}, "notes_on_the_results": {"notes": ["Relaxing forms new Pd–Sb bonds of 2.81 Å in place of severed ones.", "It moves Pd atoms by up to 1.0 Å, so the values are of a face that has rearranged, and may no longer end as it was cut.", "Another cut of this face gives 1.21 J/m².", "The remaining notes are on the crystal's structure and ground state.", "The ground state's bands, in r²SCAN+rVV10, touch or overlap only slightly, and that functional can close a real gap."]}, "run_times": {"this_property": ["The learned potential PET-OMat, first guess at the structure, which DFT may not use (10 atoms): 7 s on 4 vCPUs (Intel Xeon).", "The learned potential PET-OMat, screening and relaxations of candidate slabs, 3 runs (at most 112 atoms): from 25 s (1 face) to 5.9 min (14 faces) on 16 vCPUs (AMD EPYC), summing to 7.2 min.", "r²SCAN+rVV10 relaxation in a fixed cell, 5 runs (cell with vacuum): from 1.9 min (30 atoms, 24 k-points, 6 steps) to 8.8 min (70 atoms, 10 k-points, 5 steps) on 16 vCPUs (Intel Xeon), summing to 17 min.", "r²SCAN+rVV10 single point, 8 runs: from 69 s (20 atoms, 84 k-points, cell with vacuum) to 3.6 min (70 atoms, 21 k-points, cell with vacuum) on 16 vCPUs (Intel Xeon), summing to 18 min.", "r²SCAN+rVV10 single point with band energies, 2 runs (cell with vacuum): 4.0 min (30 atoms, 48 k-points, bands at 18 k-points) and 7.5 min (70 atoms, 21 k-points, bands at 10 k-points) on 16 vCPUs (Intel Xeon).", "Together these used 14 vCPU-hours.", "These runs were for 5 cuts of its faces together."]}}